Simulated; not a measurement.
{"formula": "CuNiF4", "space_group": "P2_1/c", "property": "surface energy and band edges", "of": {"face": "(1 0 0)", "terminations": ["F, with Cu at 0.82 Å beneath it as cut", "F, with Ni at 0.79 Å beneath it as cut"]}, "method": {"name": "r²SCAN+U (U = 2.4 eV on Ni) on a slab, with HSE06 for the band edges that are marked so", "program": "dft", "known_error": "Magnets with a gap are untested, and on ten faces of other crystals ionisation energies were on average 0.8 eV too low in r²SCAN and 0.4 eV off in HSE06, and up to 1.7 and 1.1 too low. No slab in those tests had a U."}, "notes": ["The slab was started in the crystal's magnetic order, and no other was tried at the face.", "The band edges are the crystal's own, and leave out the face's states in the gap, which either side may hold.", "The moments are sizes, for each element's outermost atoms, however deep those lie. Each is within a sphere whose radius is about 0.4 of its atom's shortest bond, so a change in that bond at the face changes the value by that alone.", "The cut breaks 7.6 Cu–F (2.00 Å) and 7.6 Ni–F (1.98 Å) bonds per nm², for the two new faces together.", "The slab's two sides differ, so its energy and stress are their means, and any pair of numbers is in the order of the terminations.", "With a U, the d or f electrons at a face may have several states, and no other was sought.", "The slab is bare and stoichiometric. A learned potential (PET-OMat) chose its cut and starting positions, from which r²SCAN+U relaxed it, with its middle held. A reconstruction may have been missed.", "The remaining notes are on the crystal's structure and ground state.", "r²SCAN+U can choose the wrong magnetic order, or give one to a crystal that really has none."], "caution": "The crystal's structure or ground state is in some doubt; see the notes after the results.", "values": {"mean_surface_energy_J_per_m2": 0.74, "ionisation_energy_eV": [6.67, 7.1], "electron_affinity_eV": [5.3, 5.73], "ionisation_energy_hse06_eV": [8.36, 8.84], "electron_affinity_hse06_eV": [3.91, 4.39], "empty_surface_states_below_conduction_bottom_eV": 0.74, "mean_tensile_surface_stress_averaged_over_directions_N_per_m": 2.3, "outer_atoms_move_out_from_slab_middle_A": [{"F": -0.13}, {"F": -0.07}], "moment_within_spheres_of_topmost_atoms_μB": [{"Cu": 0.74, "Ni": 1.74}, {"Cu": 0.75, "Ni": 1.71}], "their_moment_within_spheres_in_the_crystal_μB": [{"Cu": 0.76, "Ni": 1.74}, {"Cu": 0.76, "Ni": 1.74}]}, "structure": {"cell": {"a": 5.467, "b": 4.605, "c": 5.699, "beta": 110.53}, "sites": [["Cu", "2a", 0, 0, 0], ["Ni", "2d", 0.5, 0, 0.5], ["F", "4e", 0.1611, 0.2068, 0.3795], ["F", "4e", 0.3448, 0.696, 0.6621]], "relaxed_in": "r²SCAN+U (U = 2.4 eV on Ni)", "starting_structure": "a guess, made by putting other elements into another crystal's structure, and relaxing or resizing it with learned potentials", "slab": {"atoms": 48, "thickness_A": 20.5, "surface_cell": {"a": 4.6, "b": 5.7, "gamma": 90.0}}}, "ground_state": {"method": "r²SCAN+U", "program": "dft", "energy_above_hull_meV_per_atom": 6, "magnetic_order": "antiferromagnetic"}, "notes_on_the_results": {"notes": ["The remaining notes are on the crystal's structure and ground state.", "The crystal has moments on Cu, which has no U, and in our tests on such compounds the gap in r²SCAN+U was typically a third of HSE06's."]}, "run_times": {"this_property": ["The learned potential PET-OMat, first guess at the structure, which DFT may not use (12 atoms): 14 s on 4 vCPUs (AMD EPYC).", "The learned potential PET-OMat, screening and relaxations of candidate slabs, 3 runs (at most 96 atoms): from 96 s (1 face) to 4.7 min (12 faces) on 16 vCPUs (AMD EPYC), summing to 8.2 min.", "r²SCAN+U relaxation in a fixed cell, 6 runs (spin-polarised, cell with vacuum): from 36 s (24 atoms, 12 k-points, 5 steps) to 1.7 min (48 atoms, 20 k-points, 5 steps) on 16 vCPUs (AMD EPYC), summing to 5.9 min.", "r²SCAN+U single point, 12 runs (spin-polarised): from 10 s (12 atoms, 100 k-points) to 2.4 min (48 atoms, 35 k-points, cell with vacuum) on 16 vCPUs (AMD EPYC), summing to 11 min.", "r²SCAN+U single point, 2 runs (spin-polarised): 29 s (12 atoms, 96 k-points) and 53 s (24 atoms, 9 k-points, cell with vacuum) on 4 vCPUs (AMD EPYC).", "r²SCAN+U single point with band energies, 3 runs (bands at 38 k-points, spin-polarised, cell with vacuum): from 2.1 min (36 atoms, 20 k-points) to 3.8 min (48 atoms, 35 k-points) on 16 vCPUs (AMD EPYC), summing to 9.2 min.", "r²SCAN+U single point with band energies (12 atoms, 75 k-points, bands at 1 k-point, spin-polarised): 21 s on 4 vCPUs (AMD EPYC).", "HSE06 single point with band energies (12 atoms, 75 k-points, bands at 2 k-points, spin-polarised): 44 s on 16 vCPUs (AMD EPYC).", "HSE06 single point, 3 runs (spin-polarised, cell with vacuum): from 96 s (24 atoms, 9 k-points) to 3.0 min (36 atoms, 12 k-points) on 16 vCPUs (AMD EPYC), summing to 6.7 min.", "Together these used 11 vCPU-hours.", "These runs were for 3 cuts of its faces together."]}}